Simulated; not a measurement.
{"formula": "BaSm2PtO5", "space_group": "P4/mbm", "property": "point defect", "of": {"defect": "Pm on Sm's site"}, "method": {"name": "DD-RSH-CAM supercell at one k-point, with the atoms held where r²SCAN left them after a search in PBEsol, and corrected for its size, with the 4f electrons of Pm held in the core, as many as Pm³⁺ has", "program": "VASP 6.6.1, with our DFT code for the band gap and the permittivities, and pydefect 0.10.1 for the correction", "known_error": "This sort of defect wasn't checked systematically, but donors' levels deeper than 0.1 eV were 0.4 eV from measured ones on average, and anion vacancies' 0.2 eV; any level at which the 4f shell of Pm gains or loses an electron is missing, and so is any charge that needs one."}, "notes": ["Charges from +2 to −4 were calculated, in a supercell of 72 atoms whose images lie 11.1 Å apart. There, at one mean-value k-point, away from Γ, VASP relaxed 26 defect structures with PBEsol, and then, with r²SCAN, the best at each charge that the defect held. A relaxation stops, often at its first step in the second functional, once it is predicted to gain under 4 meV more in the first or 8 meV in the second, and that gain is counted. One that runs out of steps may have up to 50 meV left. The size correction (after Kumagai and Oba) uses a static permittivity of 23 to 24 by axis.", "The 4f electrons of Pm are held in the core, so any band edge, level or trapping that they would bring is left out.", "An electron that might trap itself beside it wasn't sought. Only the nearest neighbours are listed, so longer bonds may be left out.", "The remaining notes are on the crystal's structure and ground state.", "Sm is calculated as trivalent, with its 4f electrons held in the core, so their moment and levels are left out. Its PAW file is pslibrary's, regenerated with an added f projector that was set by agreement with VASP.", "Sm's empty 4f level may really lie below the conduction band, and narrow the gap.", "The gap in r²SCAN is usually too narrow, unless a real 4f level lies inside it.", "With spin–orbit coupling a gap in r²SCAN is usually too narrow, so it needn't be nearer the real one than the gap without.", "The ground state's values with spin–orbit coupling are our DFT code's without it, plus the changes that VASP finds in r²SCAN, since our DFT code can't add it with our PAW files that hold 4f electrons in the core."], "caution": "Some of these results are doubtful; see the notes after them.", "values": {"host_band_gap_eV": 4.85, "stable_charges": null, "transition_levels": [{"charges": "+1/0", "above_valence_band_eV": null, "below_conduction_band_eV": null}, {"charges": "0/-1", "above_valence_band_eV": 4.07, "below_conduction_band_eV": 0.78}, {"charges": "-1/-2", "above_valence_band_eV": null, "below_conduction_band_eV": null}, {"charges": "-2/-3", "above_valence_band_eV": null, "below_conduction_band_eV": null}, {"charges": "-3/-4", "above_valence_band_eV": null, "below_conduction_band_eV": null}]}, "structure": {"cell": {"a": 6.683, "c": 5.915}, "sites": [["Ba", "2a", 0, 0, 0], ["Sm", "4h", 0.1734, 0.6734, 0.5], ["Pt", "2d", 0, 0.5, 0], ["O", "2b", 0, 0, 0.5], ["O", "8k", 0.3603, 0.8603, 0.256]], "relaxed_in": "r²SCAN", "starting_structure": "a measured one from the Crystallography Open Database"}, "ground_state": {"method": "r²SCAN", "program": "our DFT code", "energy_above_hull_meV_per_atom": 0, "magnetic_order_without_4f_moments": "none"}, "notes_on_the_results": {"notes": ["VASP then ran DD-RSH-CAM on six of the defect's structures and on the perfect cell, with the atoms held. Those are the states that were stable in r²SCAN or might become so, and the hybrid hasn't tested any other charge. The valence-band top is the perfect cell's highest level, moved by r²SCAN's step from its k-point to the true top, and the gap of 4.9 eV is DD-RSH-CAM's by our DFT code. These values leave out spin–orbit coupling, which narrows the ground state's gap by 0.14 eV. The 4f electrons of Sm are held in the core, so any band edge, level or trapping that they would bring is left out. DD-RSH-CAM's share of exact exchange falls from 100% at short range to 19% at long range, which is the inverse of the crystal's electronic permittivity, and is half way between at 0.3 Å. Where a band edge is made of d levels whose shell isn't full, DD-RSH-CAM's gap can be far too wide: by 1 to 3 eV in the monoxides from MnO to NiO (Liu et al., 2020, J. Phys.: Condens. Matter 32, 015502). In our tests it is 0.7 eV too wide in TiO₂, whose shell is empty, and in LiCoO₂, whose cobalt has no moment, it is 6.5 eV where HSE06 gives 4.2.", "The study in r²SCAN has these doubts. At a charge of −2, but for the move of the conduction-band bottom to HSE06's, electrons are bound hardly more deeply than in the perfect crystal, if at all, and may lie on the host. So that charge isn't counted. At a charge of −4, but for the move of the conduction-band bottom to HSE06's, electrons are bound hardly more deeply than in the perfect crystal, if at all, and may lie on the host. So that charge isn't counted. A hole traps itself beside it by 0.43 eV, and in the perfect crystal by 0.41 eV, so the defect hardly binds it, and the energy and levels at a charge of +1 aren't counted. Whether a charge more negative than 0 is stable isn't known, since that turns on an energy that this method can't give. The hybrid ran only on its structures, so a level beside a charge of +1, −2 and −4 isn't settled here either.", "As the Fermi level rises through the gap, the defect's charge seems to go from +1 to 0, then −1, then −2, then −3, then −4. (+1/0) isn't settled, and came out 0.70 eV above the valence-band top and 4.16 eV below the conduction-band bottom. (0/−1) lies 4.07 eV above the valence-band top and 0.78 eV below the conduction-band bottom. (−1/−2) isn't settled, and came out 4.17 eV above the valence-band top and 0.68 eV below the conduction-band bottom. (−2/−3) isn't settled, and came out 4.22 eV above the valence-band top and 0.63 eV below the conduction-band bottom. (−3/−4) isn't settled, and came out 4.27 eV above the valence-band top and 0.58 eV below the conduction-band bottom.", "Counting from the valence-band top, the study from r²SCAN's energies, in HSE06's gap of 3.9 eV, has (+1/0) at 0.43 eV; (0/−2) at 3.61 eV; (−2/−4) at 3.74 eV. That puts (+1/0) 3.47 eV, (0/−2) 0.29 eV and (−2/−4) 0.16 eV below HSE06's conduction-band bottom. That study's energy at a charge of +1 isn't plain r²SCAN's, whose self-interaction tends to spread a carrier. The trapped hole's energy is taken from its orbital, as calculated in the same structure without that carrier. Not all of that study's levels are settled.", "At a charge of 0, it has 8 O at 2.29 to 2.56 Å, where Sm had 8 O at 2.28 to 2.55 Å. At a charge of −1, with one unpaired electron and 64% of the atoms' spin on one Pt, it has 8 O at 2.29 to 2.58 Å, where Sm had 8 O at 2.28 to 2.55 Å. At a charge of +1, with one unpaired electron and 89% of the atoms' spin on one Pt and two O, it has 8 O at 2.29 to 2.57 Å, where Sm had 8 O at 2.28 to 2.55 Å. At a charge of −2, it has 8 O at 2.25 to 2.60 Å, where Sm had 8 O at 2.28 to 2.55 Å. At a charge of −3, with one unpaired electron and 64% of the atoms' spin on one Pt, it has 8 O at 2.28 to 2.57 Å, where Sm had 8 O at 2.28 to 2.55 Å.", "At a charge of −3, DD-RSH-CAM leaves a force of 0.8 eV/Å, net of any in the perfect cell, on an atom, so that state might gain up to some tenths of an eV by relaxing. With self-interaction taken out, the study in r²SCAN traps a hole 0.43 eV from the valence-band top, at a charge of +1. Methods can differ by half an eV or more on such a carrier, even on one structure.", "In the study in r²SCAN, the last electron at a charge of −1 is bound hardly more deeply, if at all, than one that traps itself in the perfect crystal, which gains 0.79 eV with its self-interaction avoided. So it may belong or pass to the host, and that charge may not be stable.", "The remaining notes are on the crystal's structure and ground state.", "The ground state's band edges weren't searched for again with spin–orbit coupling, so its gap with that may be too wide."]}, "run_times": {"this_property": ["Our DFT code, r²SCAN DFPT permittivity and Born charges with their ground state (18 atoms, 36 k-points, 128-point k-mesh for the field's response in a reduced basis): 2.0 min on 16 vCPUs (AMD EPYC).", "Our DFT code, RPA@r²SCAN dielectric matrix at one q-point with its ground state (18 atoms, 2 k-points, 1,102 empty bands, 150 eV screening cutoff): 18 s on 16 vCPUs (AMD EPYC).", "Our DFT code, DD-RSH-CAM single point (18 atoms, 36 k-points): 58 s on 16 vCPUs (AMD EPYC).", "Our DFT code, DD-RSH-CAM's screened stand-in single point with band energies (18 atoms, 36 k-points, bands at 3 k-points): 97 s on 16 vCPUs (AMD EPYC).", "Our DFT code, r²SCAN single point (18 atoms, 36 k-points): 8 s on 4 vCPUs (AMD EPYC).", "Our DFT code, HSE06 single point with band energies (18 atoms, 36 k-points, bands at 3 k-points): 2.1 min on 16 vCPUs (AMD EPYC).", "Our DFT code, r²SCAN single point with band energies (18 atoms, 5×5×5 k-mesh, bands at 4 k-points): 15 s on 4 vCPUs (AMD EPYC).", "Our DFT code, r²SCAN DFPT Γ-point phonons, permittivity and Born charges with their ground state (18 atoms, 36 k-points, 128-point k-mesh for the field's response in a reduced basis): 4.1 min on 16 vCPUs (AMD EPYC).", "pydefect, finite-size charge corrections, 38 runs: 2 to 4 s each on 4 vCPUs, summing to 93 s.", "Its runs, timed or not, include those on the perfect crystal, and the semilocal search for the defect's structures."]}}